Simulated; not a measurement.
{"formula": "LaLuO2", "space_group": "R-3m", "property": "band gap", "method": {"name": "HSE06, without phonons or spin–orbit coupling", "program": "dft", "known_error": "In our tests HSE06 closed several narrow gaps, of up to 0.3 eV, and an optical one of 0.75 eV. A zero can also be false where the real crystal has a lower symmetry."}, "notes": ["The calculation keeps the crystal's symmetry, so it could miss a gap that needs orbitals or charges to order, or atoms to pair."], "values": {"band_gap_eV": 0.0}, "structure": {"cell": {"a": 3.396, "c": 18.075}, "sites": [["La", "3a", 0, 0, 0], ["Lu", "3b", 0, 0, 0.5], ["O", "6c", 0, 0, 0.229]], "relaxed_in": "r²SCAN", "starting_structure": "a calculated one from the Alexandria database"}, "ground_state": {"method": "r²SCAN", "program": "dft", "energy_above_hull_meV_per_atom": 65, "band_gap_eV": 0.0, "magnetic_order": "none"}, "run_times": {"this_property": ["HSE06 single point with band energies (4 atoms, 256 k-points, bands at 7 k-points): 73 s on 16 vCPUs (AMD EPYC)."]}}